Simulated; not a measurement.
{"formula": "Ta2CoRhSn2", "space_group": "Pm", "property": "refractive index and optical absorption", "method": {"name": "r²SCAN by independent particles, moved to HSE06's gap, without excitons, local fields, phonons or spin–orbit coupling", "program": "dft", "known_error": "In our tests on 54 crystals with direct gaps over 1.2 eV, it missed the refractive index measured below the gap by 3% on average, while Abbe numbers were about a quarter too high, and absorption near the edge was often only half the measured."}, "notes": ["The onsets share the error of HSE06's gap. In our tests on eight compounds of Cr, Fe, Co or Ni without moments, HSE06's gap was always wider than the measured one, by 0.5 to 2.3 eV, about as much as it lay above plain r²SCAN's.", "Coordinates of k are in the reciprocal axes of the conventional cell.", "The remaining notes are on the crystal's structure and ground state.", "r²SCAN puts the magnetic metals Cr, Fe and Co too low in energy beside many of their compounds, so one that has been made can seem unstable, most of all where that element is among its competing phases.", "In an intermetallic compound, boride, carbide or silicide of a transition metal, the gap in r²SCAN can be too wide as well as too narrow."], "caution": "Some of these results are doubtful; see the notes after them.", "structure": {"cell": {"a": 7.407, "b": 4.268, "c": 14.169, "beta": 99.88}, "sites": [["Ta", "1a", 0, 0, 0], ["Ta", "1a", 0.2425, 0, 0.7491], ["Ta", "1a", 0.4902, 0, 0.4899], ["Ta", "1a", 0.7513, 0, 0.2491], ["Ta", "1b", 0.2383, 0.5, 0.2479], ["Ta", "1b", 0.4856, 0.5, 0.9959], ["Ta", "1b", 0.7419, 0.5, 0.7458], ["Ta", "1b", 0.9914, 0.5, 0.4894], ["Co", "1a", 0.0569, 0, 0.186], ["Co", "1a", 0.3029, 0, 0.9352], ["Co", "1a", 0.8063, 0, 0.4297], ["Co", "1b", 0.3028, 0.5, 0.4293], ["Rh", "1a", 0.5539, 0, 0.6821], ["Rh", "1b", 0.0544, 0.5, 0.683], ["Rh", "1b", 0.5564, 0.5, 0.1849], ["Rh", "1b", 0.8062, 0.5, 0.9353], ["Sn", "1a", 0.1195, 0, 0.3706], ["Sn", "1a", 0.3615, 0, 0.121], ["Sn", "1a", 0.6101, 0, 0.8736], ["Sn", "1a", 0.8652, 0, 0.6127], ["Sn", "1b", 0.1241, 0.5, 0.874], ["Sn", "1b", 0.3636, 0.5, 0.6129], ["Sn", "1b", 0.6185, 0.5, 0.3742], ["Sn", "1b", 0.8763, 0.5, 0.125]], "relaxed_in": "r²SCAN", "starting_structure": "a calculated one from the Open Quantum Materials Database"}, "values": {"refractive_index_at_long_wavelengths": 4.26, "electronic_permittivity": 18.2, "refractive_index_at_589_nm": 5.9, "refractive_index_at_589_nm_by_polarisation": {"along b": 5.83, "at 3° from a": 5.89, "nearly perpendicular to the ab plane": 5.98}, "birefringence_at_long_wavelengths": 0.033, "birefringence_at_589_nm": 0.149, "abbe_number": null, "onset_of_direct_absorption_at_1_per_μm_eV": 1.78, "onset_above_band_gap_eV": 0.52, "onset_of_direct_absorption_at_10_per_μm_eV": 2.17, "direct_absorption_at_589_nm_per_μm": 7.1, "efficiency_of_an_ideal_solar_cell_0.5_μm_thick_by_direct_absorption_percent": 18.8}, "ground_state": {"method": "r²SCAN", "program": "dft", "energy_above_hull_meV_per_atom": 14, "magnetic_order": "none"}, "notes_on_the_results": {"notes": ["Every transition is moved up by 0.29 eV, which makes the least direct gap 1.39 eV, as in HSE06. The band gap in HSE06 is 1.26 eV, and without phonons nothing is absorbed between the two.", "The transition across r²SCAN's least direct gap, at the zone-boundary point k = (0.5, 0.5, −0.5), is forbidden or nearly so: its Kane energy 2|p|²/m is under 0.01 eV. The first transition at that point whose mean Kane energy is 1 eV or more lies 0.76 eV higher.", "Direct absorption that is under 1 per μm, but can still matter in a thick piece, begins at the least direct gap of 1.39 eV.", "Some polarisation reaches 1 per μm at 1.73 eV, and at 1.83 eV all of them do, a spread of 0.10 eV. The first polarisation lies at 22° from c and the last nearly perpendicular to the bc plane, 76° apart.", "Up to 8 eV, the mean ε₂, smoothed by 0.1 eV, has a peak of 48 at 2.8 eV.", "Light of 589 nm lies above the direct gap, so the index there is the real part of a complex one, which we haven't tested and which can change fast with the wavelength. The mean index rises by 1.6186 from 656 to 486 nm, for an Abbe number of 3.0, which doesn't count, since the crystal absorbs at or near those wavelengths.", "Sunlight (AM1.5G) offers 37.3 mA/cm² above the band gap of 1.26 eV, of which a film 500 nm thick on a mirror, with no reflection at its front, absorbs 21.6 by direct transitions. With only the radiative loss of a perfect absorber with that gap, a film's efficiency would be 18.8%.", "Spin–orbit coupling, which is left out, narrows the least direct gap by 0.08 eV, and may move the onsets by as much."]}, "run_times": {"this_property": ["HSE06 single point with band energies (24 atoms, 40 k-points, bands at 5 k-points): 70 s on 32 vCPUs (AMD EPYC).", "r²SCAN single point with independent-particle optics (24 atoms, 40 k-points, 343 bands, k·p interpolation between the k-points): 5.0 min on 4 vCPUs (AMD EPYC).", "r²SCAN single point with independent-particle optics (24 atoms, 40 k-points, 1 k-point for the optics, 113 empty bands): 3.4 min on 4 vCPUs (AMD EPYC).", "Together these used 71 vCPU-minutes."]}}